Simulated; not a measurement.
{"title": "Diffusion of H through RhSi, as an interstitial", "series": ["H in silicides, between the sites", "Light impurities in RhSi, between the sites"], "method": "Plane-wave PAW DFT in VASP 6.6.1, in a neutral periodic cell of the ideal crystal, of fixed size, with no spin–orbit coupling. The supercells have no spin, though PBEsol tested the guest's main structures for a moment. The learned potentials PET-OMat-S 1.0 and PET-MAD-S 1.6 proposed structures and shaped the optimiser's steps, and give none of the values. r²SCAN relaxed them with quicker settings: a coarse 2×2×2 k-mesh, a smearing of 0.2 eV, a cutoff of 400 eV, and softer PAW datasets, some with fewer semicore shells. Those also gave the guest's force constants, by central differences with the host held still. Its final energies are single points at 500 eV, with the recommended or harder datasets, on a 5×5×5 mesh in the coarse mesh's density (Harris's energy), extrapolated from a smearing of 0.1 eV to none. For those each structure was given any symmetry that it had within 0.1 Å, and stretched to those datasets' lattice, which was relaxed at 800 eV. r²SCAN+rVV10, PBEsol and RPBE gave single points at those structures on the coarse mesh, stretched to each one's own lattice (for r²SCAN+rVV10 only to first order, by the pressure), and take r²SCAN's correction for the mesh and its force constants. Each relaxed its own gases and elements.", "search": "Between them the potentials found 19 forms and tried 136 paths. r²SCAN's runs on those that could matter numbered 21 for single points, 4 for relaxations and 4 for searches for saddles. Each new saddle that converged was followed down to its ends. Twenty random cases were searched again, harder and from another seed but with the same potentials. They gave no path that was over 0.02 eV (1%) lower. The guest may push out a host atom that stays near, but the crystal has no other defect. In a real film, grain boundaries are often much faster than the lattice.", "definitions": "A migration barrier is the highest saddle of the lowest path found on which the guest can travel without end in those directions, over its lowest form. Directions are on the conventional cell's three axes. The diffusivity is a lone interstitial's, from harmonic transition-state theory for each hop found, summed over the crystal's network of them. It counts only the guest's own vibrations, and leaves out the host's, tunnelling, recrossing, expansion, melting and changes of phase. The theory fails where a barrier is under a few kT, and an error of 0.1 eV is 0.75 decades at 400 °C. The activation energy and D₀ are those of the tangent to ln D against 1/kT. The permeability is the interstitials' steady flux times a film's thickness, with 1 bar of each named gas on one side and no guest on the other. It assumes a dilute solution, surfaces in equilibrium with the gases, and that no compound of the guest forms, so under a reactive gas it's only a coefficient, to be scaled down to the guest's real activity. A relaxation volume is the defect's swelling of the crystal at a fixed shape: the rise in the cell's pressure times its volume, over the bulk modulus for an even scaling of the perfect crystal. A free crystal's can differ much where the crystal is anisotropic or its atoms shift under pressure, and a small one even in sign. The strain energy is roughly what the even swelling would release, and hasn't been taken off.", "known_errors": "The main method was set against measurements of hydrogen in compounds: 1 of its activation energies was off by 22% (0.10 eV too high). That had too few cases for a verdict. Any other quantity here is unchecked. In tests, a still finer mesh moved barriers by up to 0.04 eV (3%) in eight cases, harder datasets at 600 eV by up to 0.01 eV (1%) in six, and a self-consistent density by as much in five. The fine mesh's own correction can be 0.2 eV (about 10%), so the path that the coarse one chose may not be quite the lowest. The cell's size wasn't tested. Relaxation volumes come from the coarse mesh, and were up to 12% off for five interstitials, and probably about 20% for copper's vacancy, though one doubtful test gave 50%. A hop that seemed to lie well under the highest had only one single point, which can miss its top.", "host": {"name": "RhSi", "structure": "MnP type", "space_group": "Pnma (62)", "r²SCAN lattice constants, Å": [5.548, 3.093, 6.38], "r²SCAN bulk modulus, under a uniform stretch with no relaxation, GPa": 228, "supercell": "96 sites, about 11 Å or more from their images", "formation energy, eV per atom": {"r²SCAN": -0.84, "r²SCAN+rVV10": -0.85, "PBEsol": -0.89, "RPBE": -0.8}, "r²SCAN mean Bader charges, e": {"Rh": -0.83, "Si": 0.83}}, "traps": "In r²SCAN, the Rh vacancy binds this guest by 0.54 eV. In r²SCAN, the Si vacancy binds this guest by 1.15 eV. Such traps lower the effective diffusivity, but not the steady permeation by interstitials.", "values": {"migration barrier along [0 1 0], eV": {"static": {"r²SCAN": 0.43, "r²SCAN+rVV10": 0.43, "PBEsol": 0.51, "RPBE": 0.38}, "with zero-point energies": {"r²SCAN": 0.43, "r²SCAN+rVV10": 0.46, "PBEsol": 0.55, "RPBE": 0.42}}, "migration barrier in all three dimensions, eV": {"static": {"r²SCAN": 0.46, "r²SCAN+rVV10": 0.47, "PBEsol": 0.56, "RPBE": 0.45}, "with zero-point energies": {"r²SCAN": 0.47, "r²SCAN+rVV10": 0.5, "PBEsol": 0.59, "RPBE": 0.48}}, "agreement": "r²SCAN, r²SCAN+rVV10, PBEsol and RPBE put the lowest static barrier from 0.38 to 0.43 eV, a spread of 12% of r²SCAN's value.", "diffusivity in the fastest direction": {"direction, in r²SCAN at 400 °C": "All lie within 0.2 decades.", "log₁₀ D, with D in m²/s": {"100 °C": {"r²SCAN": -12.2, "r²SCAN+rVV10": -12.2, "PBEsol": -11.7, "RPBE": -11.4}, "400 °C": {"r²SCAN": -9.4, "r²SCAN+rVV10": -9.4, "PBEsol": -9.2, "RPBE": -9.0}, "800 °C": {"r²SCAN": -8.3, "r²SCAN+rVV10": -8.3, "PBEsol": -8.2, "RPBE": -8.0}}, "activation energy at 400 °C, eV": {"r²SCAN": 0.44, "r²SCAN+rVV10": 0.44, "PBEsol": 0.4, "RPBE": 0.38}, "log₁₀ D₀ at 400 °C, with D₀ in m²/s": {"r²SCAN": -6.1, "r²SCAN+rVV10": -6.1, "PBEsol": -6.2, "RPBE": -6.1}}, "diffusivity in the slowest direction": {"direction, in r²SCAN at 400 °C": "All lie within 0.2 decades.", "log₁₀ D, with D in m²/s": {"100 °C": {"r²SCAN": -12.4, "r²SCAN+rVV10": -12.7, "PBEsol": -13.9, "RPBE": -12.4}, "400 °C": {"r²SCAN": -9.6, "r²SCAN+rVV10": -9.7, "PBEsol": -10.3, "RPBE": -9.5}, "800 °C": {"r²SCAN": -8.4, "r²SCAN+rVV10": -8.5, "PBEsol": -8.7, "RPBE": -8.3}}, "activation energy at 400 °C, eV": {"r²SCAN": 0.45, "r²SCAN+rVV10": 0.47, "PBEsol": 0.58, "RPBE": 0.45}, "log₁₀ D₀ at 400 °C, with D₀ in m²/s": {"r²SCAN": -6.3, "r²SCAN+rVV10": -6.2, "PBEsol": -5.9, "RPBE": -6.1}}, "r²SCAN's diffusivity of deuterium over that of H": {"100 °C": 0.99, "400 °C": 0.76, "800 °C": 0.73}, "log₁₀ of the permeability in the fastest direction, in atoms m⁻¹ s⁻¹": {"under H₂": {"100 °C": {"r²SCAN": 4.1, "r²SCAN+rVV10": 4.5, "PBEsol": 7.1, "RPBE": 3.5}, "400 °C": {"r²SCAN": 10.9, "r²SCAN+rVV10": 11.1, "PBEsol": 12.5, "RPBE": 10.5}, "800 °C": {"r²SCAN": 14.1, "r²SCAN+rVV10": 14.2, "PBEsol": 15.0, "RPBE": 13.8}}}}, "the lowest form, in r²SCAN": {"form": "The guest lies 1.8 Å from the nearest site, which is one of Rh.", "guest's nearest atoms' distances, Å": {"Rh": [1.79, 1.83, 1.83], "Si": [2.27, 2.27, 2.27]}, "guest's Bader charge, e": -0.08, "guest's Bader volume, Å³": 2.8, "quanta of the guest's vibrations, meV": [87, 113, 123], "relaxation volume, Å³": 2.8, "strain energy of the fixed cell, eV": 0.0, "atoms around the guest (x y z from it, Å)": "Rh 0.43 0.00 1.74; Rh 0.43 1.57 -0.83; Rh 0.43 -1.57 -0.83; Si -1.37 1.61 0.84; Si -1.37 -1.61 0.84; Si 2.27 0.00 0.10; Si -0.60 0.00 -2.39; Rh -2.33 1.56 -1.43; Rh -2.33 -1.56 -1.43; Rh -2.34 0.00 2.34; Si -3.35 0.00 0.09"}, "the highest saddle for travel along [0 1 0], in r²SCAN": {"on a hop in which": "the guest moves 1.45 Å", "form": "The guest lies 1.63 Å from the nearest site, which is one of Rh.", "guest's nearest atoms' distances, Å": {"Rh": [1.63], "Si": [1.95, 1.99]}, "guest's Bader charge, e": -0.1, "guest's Bader volume, Å³": 3.0, "quanta of the guest's vibrations across the path, meV": [68, 209], "relaxation volume, Å³": 2.9, "strain energy of the fixed cell, eV": 0.0, "atoms around the guest (x y z from it, Å)": "Rh 1.13 1.13 0.29; Si 0.14 -0.46 1.88; Si -0.65 1.17 -1.47; Rh -1.63 1.12 0.87; Rh 1.14 -1.98 0.28; Si -0.64 -2.00 -1.40; Rh 1.13 -0.42 -2.31; Rh -1.63 -1.98 0.88; Si -2.66 -0.43 -0.66; Si 2.92 -0.43 -0.66; Si 0.11 2.70 1.82; Rh -1.65 -0.44 -2.92"}, "the highest saddle for travel in all three dimensions, in r²SCAN": {"on a hop in which": "the guest moves 1.74 Å", "form": "The guest lies 1.6 Å from the nearest site, which is one of Rh.", "guest's nearest atoms' distances, Å": {"Rh": [1.62], "Si": [1.9]}, "guest's Bader charge, e": -0.1, "guest's Bader volume, Å³": 2.9, "quanta of the guest's vibrations across the path, meV": [97, 206], "relaxation volume, Å³": 3.0, "strain energy of the fixed cell, eV": 0.0, "atoms around the guest (x y z from it, Å)": "Rh -0.91 -1.20 0.59; Si 0.89 0.44 1.62; Si 0.09 -1.20 -1.73; Rh 1.84 -1.15 0.02; Si -1.98 0.40 -0.94; Rh -0.91 1.96 0.60; Si 0.08 1.96 -1.67; Rh 1.86 1.96 0.01; Rh 1.83 0.39 -2.58; Si 0.84 -2.73 1.55; Rh -0.93 0.39 3.18; Rh -0.94 0.39 -3.18; Si -1.96 -2.74 -0.94"}, "path": {"about": "These hops can be repeated without end, with any steps between forms that differ by under 0.35 Å, which are taken to have no barrier and aren't listed. Energies here are r²SCAN's with the quicker settings, which can be 0.1 eV or more off, over form A, which is the lowest. A form with no energy wasn't fully relaxed in DFT, and its shape may be a learned potential's.", "forms": {"A": {"energy, eV": 0.0, "form": "The guest lies 1.8 Å from the nearest site, which is one of Rh.", "guest's nearest atoms' distances, Å": {"Rh": [1.79, 1.83, 1.83], "Si": [2.27, 2.27, 2.27]}}, "B": {"energy, eV": 0.3, "form": "The guest lies 1.65 Å from the nearest site, which is one of Si.", "guest's nearest atoms' distances, Å": {"Rh": [1.71, 1.72], "Si": [1.81, 2.07]}}}, "hops": [{"from": "A", "to": "B", "in which": "the guest moves 1.45 Å", "top, eV": 0.44}, {"from": "B", "to": "B", "in which": "the guest moves 1.56 Å", "top, eV": 0.4}, {"from": "B", "to": "A", "in which": "the guest moves 1.45 Å", "top, eV": 0.44}]}, "run_times": ["a perfect crystal, relaxed in r²SCAN in VASP, 4 runs (1 to 8 atoms): 74 to 798 s each on 32 vCPUs (AMD EPYC, Intel Xeon).", "a perfect crystal, relaxed in PBEsol in VASP, 3 runs (1 to 8 atoms): 35 to 871 s each on 32 vCPUs (AMD EPYC).", "a perfect crystal, relaxed in RPBE in VASP, 3 runs (1 to 8 atoms): 33 to 581 s each on 32 vCPUs (AMD EPYC, Intel Xeon).", "a perfect crystal, relaxed in r²SCAN+rVV10 in VASP, 3 runs (1 to 8 atoms): 77 to 952 s each on 32 vCPUs (AMD EPYC).", "a reference gas, relaxed in r²SCAN in VASP, with its vibrations (2 atoms): 197 s on 16 vCPUs (AMD EPYC).", "a reference gas, relaxed in PBEsol in VASP, with its vibrations (2 atoms): 195 s on 16 vCPUs (AMD EPYC).", "a reference gas, relaxed in RPBE in VASP, with its vibrations (2 atoms): 90 s on 16 vCPUs (AMD EPYC).", "a reference gas, relaxed in r²SCAN+rVV10 in VASP, with its vibrations (2 atoms): 550 s on 16 vCPUs (AMD EPYC).", "single points in r²SCAN and r²SCAN+rVV10 in VASP, with Bader charges by critic2, and r²SCAN's levels on the fine mesh, 7 runs (96 to 97 atoms): 2,313 to 5,907 s each on 32 vCPUs (AMD EPYC, Intel Xeon).", "a PBEsol single point in VASP, on the coarse mesh, 7 runs (96 to 97 atoms): 479 to 638 s each on 16 vCPUs (AMD EPYC, Intel Xeon).", "a RPBE single point in VASP, on the coarse mesh, 7 runs (96 to 97 atoms): 452 to 761 s each on 16 vCPUs (AMD EPYC).", "a search for forms and paths with the learned potential PET-OMat-S 1.0, which only proposes structures (97 atoms): 1,107 s on 8 vCPUs (AMD EPYC).", "a search for forms and paths with the learned potential PET-MAD-S 1.6, which only proposes structures (97 atoms): 1,853 s on 8 vCPUs (AMD EPYC).", "the choice of the next runs, with any further paths from the learned potential PET-OMat-S 1.0, 5 runs: 1 to 4 s each on 4 vCPUs (AMD EPYC, Intel Xeon).", "a r²SCAN single point in VASP, to screen a proposed structure, 21 runs (97 atoms): 274 to 549 s each on 16 vCPUs (AMD EPYC, Intel Xeon).", "a r²SCAN relaxation in VASP, with the guest's force constants, 4 runs (97 atoms): 821 to 1,530 s each on 32 vCPUs (AMD EPYC, Intel Xeon).", "a r²SCAN search for a saddle in VASP, with the guest's force constants and a descent to its ends, 4 runs (97 atoms): 1,554 to 2,573 s each on 32 vCPUs (AMD EPYC, Intel Xeon).", "PBEsol single points in VASP, with and without spin, 2 runs (97 atoms): 991 to 1,051 s each on 16 vCPUs (AMD EPYC)."]}